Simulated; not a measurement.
{"formula": "Rb3La3PaSe8", "space_group": "R-3m", "property": "Bader charges", "method": {"name": "r²SCAN+rVV10, with Bader's analysis of the density", "program": "our DFT code", "known_error": "In our tests on over 100 crystals, our DFT code's and VASP's mean charges of an element differed by 0.01 e in the median, and by about 0.3 e at most, in perchlorates, where our DFT code's match a calculation with all the electrons."}, "notes": ["Sites are numbered by element in the order of the structure's list, and are given only where an element's atoms differ by 0.05 e or more.", "A Bader charge is not an oxidation state: in a salt it's usually smaller, and in an alloy it also counts how the atoms share the space.", "Our own script averages the atoms' charges, and gives any maximum of the density on a bond between two like atoms of a non-metal or metalloid to those atoms.", "The values leave out spin–orbit coupling.", "The remaining notes are on the crystal's structure and ground state.", "Few compounds of Pa have been made, so a missing competing phase is likelier than usual.", "A partly filled 5f shell has several states in r²SCAN, and a calculation can end in one that is up to 0.1 eV per atom above the lowest, with another gap and another ranking of the magnetic orders.", "r²SCAN puts the filled 5f levels of protactinium too high and the empty ones too low, so the real gap may be much wider than r²SCAN's.", "With spin–orbit coupling a gap in r²SCAN+rVV10 is usually too narrow, so it needn't be nearer the real one than the gap without.", "r²SCAN+rVV10 can choose the wrong magnetic order, or give one to a crystal that really has none."], "caution": "The crystal's structure or ground state is in some doubt; see the notes after the results.", "structure": {"cell": {"a": 8.769, "c": 23.9}, "sites": [["Rb", "9d", 0.5, 0, 0.5], ["La", "9e", 0.5, 0, 0], ["Pa", "3a", 0, 0, 0], ["Se", "6c", 0, 0, 0.2653], ["Se", "18h", 0.1596, 0.8404, 0.0655]], "relaxed_in": "r²SCAN+rVV10", "starting_structure": "a calculated one from the Alexandria database"}, "values": {"mean_charges_e": {"Rb": 0.8, "La": 1.86, "Pa": 2.11, "Se": -1.26}, "charges_of_unlike_sites_e": {"Se1": -1.32, "Se2": -1.25}, "mean_basin_volumes_Å3": {"Rb": 29.5, "La": 22.5, "Pa": 21.7, "Se": 41.2}}, "ground_state": {"method": "r²SCAN+rVV10", "program": "our DFT code", "energy_above_hull_meV_per_atom": 22, "magnetic_order": "antiferromagnetic", "kind_of_order_is_decided_in_this_method": false}, "notes_on_the_results": {"notes": ["The basins leave out 4% of the cell, where the density is under 0.001 electrons per bohr³.", "The remaining notes are on the crystal's structure and ground state.", "The ground state's moments on protactinium are the spins alone, without the orbital moments that spin–orbit coupling brings. The real moments on protactinium, and their order, may be quite different, or they may vanish.", "The magnetic order is undecided, since the lowest states are too close to rank with confidence. The spins lie 8.8 Å or more apart and hardly couple, so they would be paramagnetic at all but the lowest temperatures.", "The ground state's band edges weren't searched for again with spin–orbit coupling, so its gap with that may be too wide."]}, "run_times": {"this_property": ["Our DFT code, r²SCAN+rVV10 single point with Bader charges (30 atoms, 54 k-points, spin-polarised): 95 s on 16 vCPUs (AMD EPYC)."]}}